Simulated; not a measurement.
{"formula": "SrCa4Au5", "space_group": "P4/mmm", "property": "relaxed structure and formation energy", "method": {"name": "r²SCAN", "program": "dft", "known_error": "On alloys and other crystals with few anions or none in our tests, it missed measured formation enthalpies by 0.05 eV per atom and volumes by 1.5% on average. Its competing phases and elements may have used any of our builds. Put on one zero, their energies agreed within 0.13 meV per atom in nine of ten, but about one magnetic run in fifty ended in another state."}, "notes": ["A learned potential took the relaxation's first steps, and DFT finished it. No distortion of lower symmetry was looked for, except any that an order of spins or orbitals brings, so the crystal may be unstable against one.", "The values with spin–orbit coupling rest on a further run, with no atom moved. All the others leave it out.", "The hull is built from a list of measured and predicted phases of these elements, in the same method. Most of those were relaxed by a learned potential and then loosely by DFT, which in a few left the potential's cell as it was.", "In our tests the cohesive energies of 22 transition metals missed by 0.4 eV per atom on average, and a compound carries its elements' errors in proportion.", "The states at the Fermi level are averaged over about 0.1 eV.", "A label such as Ca1 counts that element's sites, in the structure's order.", "The formation energy is relative to fcc Sr (ferromagnetic in r²SCAN, unlike the real metal; the moments lower that metal by about 8 meV per Sr atom), fcc Ca and fcc Au.", "Our list of phases has no other structure of this formula, so none was compared."], "structure": {"cell": {"a": 3.659, "c": 18.087}, "sites": [["Sr", "1a", 0, 0, 0], ["Ca", "2g", 0, 0, 0.2065], ["Ca", "2g", 0, 0, 0.4021], ["Au", "1d", 0.5, 0.5, 0.5], ["Au", "2h", 0.5, 0.5, 0.1125], ["Au", "2h", 0.5, 0.5, 0.3037]], "relaxed_in": "r²SCAN", "before_relaxation": {"source": "a calculated one from the Alexandria database", "space_group": "P4/mmm", "cell": {"a": 3.7, "c": 18.22}, "sites": [["Sr", "1a", 0, 0, 0], ["Ca", "2g", 0, 0, 0.2068], ["Ca", "2g", 0, 0, 0.4021], ["Au", "1d", 0.5, 0.5, 0.5], ["Au", "2h", 0.5, 0.5, 0.1121], ["Au", "2h", 0.5, 0.5, 0.3039]]}}, "values": {"formation_energy_eV_per_atom": -0.801, "energy_above_hull_meV_per_atom": 46, "cohesive_energy_eV_per_atom": 3.52, "band_gap_eV": 0.0, "states_at_fermi_level_per_eV_per_atom": 0.66, "unenhanced_sommerfeld_coefficient_mJ_per_K2_per_mol_of_atoms": 1.55, "density_g_per_cm3": 8.46, "volume_Å3_per_atom": 24.21, "magnetic_order": "none", "formation_energy_with_spin_orbit_eV_per_atom": -0.804, "band_gap_with_spin_orbit_eV": 0.0, "states_at_fermi_level_with_spin_orbit_per_eV_per_atom": 0.65, "dimensions_of_bonding": 3, "is_polar": false, "nearest_neighbours_Å": {"Ca–Au": 3.1, "Sr–Au": 3.29}, "neighbours": {"Sr": "8 Au at 3.29 Å, 4 Sr at 3.66 Å and 2 Ca at 3.74 Å", "Ca1": "8 Au (4 at 3.10 and 4 at 3.13 Å), 5 Ca (1 at 3.54 and 4 at 3.66 Å) and 1 Sr at 3.74 Å", "Ca2": "8 Au (4 at 3.13 and 4 at 3.14 Å) and 6 Ca (2 at 3.54 and 4 at 3.66 Å)", "Au1": "8 Ca at 3.13 Å and 2 Au at 3.55 Å", "Au2": "4 Ca at 3.10 Å, 4 Sr at 3.29 Å and 1 Au at 3.46 Å", "Au3": "8 Ca (4 at 3.13 and 4 at 3.14 Å) and 2 Au at 3.46 and 3.55 Å"}, "lowest_mixture_of_other_formulas": [{"formula": "CaAu", "space_group": "P2_1/m", "share_of_atoms": 0.8, "formation_energy_eV_per_atom": -0.853, "structure_is_by_analogy": true}, {"formula": "SrAu", "space_group": "P2_1/m", "share_of_atoms": 0.2, "formation_energy_eV_per_atom": -0.822, "structure_is_from": "the Materials Project"}], "energy_above_that_mixture_meV_per_atom": 46}, "notes_on_the_results": {"notes": ["The relaxed crystal is itself among the listed phases, one from Alexandria.", "No lower state came from starting with parallel or opposed spins."]}, "run_times": {"relaxation_and_ground_state": ["The learned potential PET-MAD, first guess at the structure, which DFT may not use (10 atoms): 15 s on 4 vCPUs (AMD EPYC).", "r²SCAN single point, 10 runs (10 atoms): from 10 s (128 k-points, light settings) to 27 s (128 k-points, spin-polarised, light settings) on 4 vCPUs (AMD EPYC), summing to 3.2 min.", "r²SCAN single point, 2 runs (20 atoms, 81 k-points, spin-polarised, light settings): 10 to 12 s each on 16 vCPUs (AMD EPYC).", "r²SCAN relaxation (10 atoms, 162 k-points, 5 steps): 10 s on 16 vCPUs (AMD EPYC).", "r²SCAN single point with band energies (10 atoms, 256 k-points, bands at 124 k-points): 9 s on 16 vCPUs (Intel Xeon).", "r²SCAN single point with density of states (10 atoms, 98 k-points, 784-point k-mesh for the density of states): 26 s on 4 vCPUs (AMD EPYC).", "r²SCAN+SOC single point with density of states (10 atoms, 98 k-points, 784-point k-mesh for the density of states): 32 s on 16 vCPUs (AMD EPYC).", "Together these used 35 vCPU-minutes."]}}